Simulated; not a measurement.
{"formula": "LiMn(SO4)(OH)", "space_group": "P2_1/c", "property": "band gap", "method": {"name": "HSE06, without phonons or spin–orbit coupling", "program": "dft", "known_error": "We have no test on such salts of divalent manganese, and in our tests on ten ionic halides without moments, to which it gave 4 to 6 eV, HSE06 was 1.1 to 2.6 eV narrower than the measured band gap."}, "notes": ["Excitations within a partly filled d shell can absorb light far below this gap.", "Coordinates of k are in the reciprocal axes of the conventional cell.", "The remaining notes are on the crystal's structure and ground state.", "r²SCAN+U can choose the wrong magnetic order, or give one to a crystal that really has none."], "values": {"band_gap_eV": 5.3, "gap_type": "indirect", "valence_top_at": "zone-boundary point k = (0.5, 0, −0.5)", "conduction_bottom_at": "Γ", "least_direct_gap_eV": 5.41, "least_direct_gap_at": "Γ", "sizes_of_the_largest_moments_within_atomic_spheres_μB": {"Mn": 4.24}}, "structure": {"cell": {"a": 9.669, "b": 5.541, "c": 7.576, "beta": 109.87}, "sites": [["Li", "4e", 0.078, 0.0644, 0.3154], ["Mn", "4e", 0.4392, 0.2327, 0.371], ["H", "4e", 0.3249, 0.5039, 0.0927], ["S", "4e", 0.2055, 0.5643, 0.5094], ["O", "4e", 0.0961, 0.0831, 0.8662], ["O", "4e", 0.1522, 0.6866, 0.0057], ["O", "4e", 0.2324, 0.0429, 0.1979], ["O", "4e", 0.3471, 0.5627, 0.4703], ["O", "4e", 0.4218, 0.0691, 0.6241]], "relaxed_in": "r²SCAN+U (U = 1.7 eV on Mn)", "starting_structure": "a measured one from the Crystallography Open Database"}, "ground_state": {"method": "r²SCAN+U", "program": "dft", "energy_above_hull_meV_per_atom": 0, "band_gap_eV": 4.21, "magnetic_order": "antiferromagnetic"}, "run_times": {"this_property": ["HSE06 single point with band energies (36 atoms, 18 k-points, bands at 7 k-points, spin-polarised): 96 s on 16 vCPUs (AMD EPYC)."]}}